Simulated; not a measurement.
{"formula": "Ba4TeS3", "space_group": "Cmmm", "property": "refractive index and optical absorption", "method": {"name": "r²SCAN+rVV10 by independent particles, moved to HSE06's gap, without excitons, local fields, phonons or spin–orbit coupling", "program": "dft", "known_error": "In our tests on 54 crystals with direct gaps over 1.2 eV, it missed the refractive index measured below the gap by 3% on average, while Abbe numbers were about a quarter too high, and absorption near the edge was often only half the measured."}, "notes": ["If p, d or f levels of Te form a band edge, spin–orbit coupling mixes them, which can brighten a weak or forbidden transition, though not one that parity forbids, and can shrink the spread between polarisations.", "The onsets share the error of HSE06's gap. In our tests on 150 semiconductors to which it gave 1 to 4 eV, HSE06 missed the measured gap by 0.3 eV on average, and was up to about 1 eV too narrow in ionic ones.", "The remaining notes are on the crystal's structure and ground state.", "The gap in r²SCAN+rVV10 is typically 20 to 30% too narrow, by our tests.", "With spin–orbit coupling a gap in r²SCAN+rVV10 is usually too narrow, so it needn't be nearer the real one than the gap without."], "caution": "Some of these results are doubtful; see the notes after them.", "values": {"refractive_index_at_long_wavelengths": 2.18, "electronic_permittivity": 4.76, "refractive_index_at_589_nm": 2.32, "refractive_index_at_589_nm_by_polarisation": {"along a": 2.32, "along b": 2.31, "along c": 2.33}, "birefringence_at_long_wavelengths": 0.005, "birefringence_at_589_nm": 0.014, "abbe_number": null, "onset_of_direct_absorption_at_1_per_μm_eV": 2.85, "onset_above_band_gap_eV": 0.29, "onset_of_direct_absorption_at_10_per_μm_eV": 3.16, "direct_absorption_at_589_nm_per_μm": 0, "efficiency_of_an_ideal_solar_cell_0.5_μm_thick_by_direct_absorption_percent": 7.5}, "structure": {"cell": {"a": 9.276, "b": 13.112, "c": 4.629}, "sites": [["Ba", "4g", 0.2345, 0, 0], ["Ba", "4j", 0, 0.2426, 0.5], ["Te", "2c", 0.5, 0, 0.5], ["S", "2d", 0, 0, 0.5], ["S", "4e", 0.25, 0.25, 0]], "relaxed_in": "r²SCAN+rVV10", "starting_structure": "a calculated one from the Alexandria database"}, "ground_state": {"method": "r²SCAN+rVV10", "program": "dft", "energy_above_hull_meV_per_atom": 41, "magnetic_order": "none"}, "notes_on_the_results": {"notes": ["Every transition is moved up by 0.49 eV, which makes the least direct gap 2.56 eV, as in HSE06. That is also its band gap.", "The transition across r²SCAN+rVV10's least direct gap, at Γ, is weak: its Kane energy 2|p|²/m is 0.44 eV, as a mean over polarisations (0.00 along a, 0.00 along b and 1.3 along c). The first transition at that point whose mean Kane energy is 1 eV or more lies 0.42 eV higher.", "Some polarisation reaches 1 per μm at 2.62 eV, and at 2.94 eV all of them do, a spread of 0.31 eV. By axis, it is first reached at 2.89 eV along a, 2.94 eV along b and 2.62 eV along c.", "Up to 10 eV, the mean ε₂, smoothed, has a peak of 7.5 at 7.2 eV.", "The mean index rises by 0.1480 from 656 to 486 nm, for an Abbe number of 8.9, which doesn't count, since the crystal absorbs at or near those wavelengths.", "Sunlight (AM1.5G) offers 5.5 mA/cm² above the band gap of 2.56 eV, of which a film 500 nm thick on a mirror, with no reflection at its front, absorbs 3.6. With only the radiative loss of a perfect absorber with that gap, a film's efficiency would be 7.5%.", "Spin–orbit coupling, which is left out, narrows the least direct gap by 0.16 eV, and may move the onsets by as much."]}, "run_times": {"this_property": ["HSE06 single point with band energies (8 atoms, 45 k-points, bands at 6 k-points): 21 s on 16 vCPUs (AMD EPYC).", "r²SCAN+rVV10 single point with independent-particle optics, 2 runs (8 atoms, 54 k-points): 18 s (1 k-point for the optics, 37 empty bands) and 2.8 min (69 empty bands) on 4 vCPUs (AMD EPYC).", "Together these used 18 vCPU-minutes."]}}